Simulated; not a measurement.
{"formula": "HfCuSi", "space_group": "P4/nmm", "property": "Bader charges", "method": {"name": "r²SCAN, with Bader's analysis of the density", "program": "our DFT code", "known_error": "In our tests on over 100 crystals, our DFT code's and VASP's mean charges of an element differed by 0.01 e in the median, and by about 0.3 e at most, in perchlorates, where our DFT code's match a calculation with all the electrons."}, "notes": ["A Bader charge is not an oxidation state: in a salt it's usually smaller, and in an alloy it also counts how the atoms share the space.", "Our own script averages the atoms' charges, and gives any maximum of the density on a bond between two like atoms of a non-metal or metalloid to those atoms.", "Electrons between the atoms, as in an electride, count as an atom's unless the density has a maximum there.", "The values leave out spin–orbit coupling."], "structure": {"origin_choice": 2, "cell": {"a": 3.708, "c": 6.596}, "sites": [["Hf", "2c", 0.25, 0.25, 0.3508], ["Cu", "2a", 0.75, 0.25, 0], ["Si", "2c", 0.25, 0.25, 0.7651]], "relaxed_in": "r²SCAN", "starting_structure": "a calculated one from the Alexandria database"}, "values": {"mean_charges_e": {"Hf": 1.42, "Cu": -0.29, "Si": -1.13}, "mean_basin_volumes_Å3": {"Hf": 14.7, "Cu": 12.5, "Si": 18.2}}, "ground_state": {"method": "r²SCAN", "program": "our DFT code", "energy_above_hull_meV_per_atom": 0, "magnetic_order": "none"}, "run_times": {"this_property": ["Our DFT code, r²SCAN single point with Bader charges (6 atoms, 968 k-points): 23 s on 4 vCPUs (AMD EPYC)."]}}